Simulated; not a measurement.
{"formula": "K2TlGa3F12", "space_group": "R-3m", "property": "band gap", "method": {"name": "HSE06, without phonons or spin–orbit coupling, but for the values that name the coupling", "program": "dft"}, "notes": ["HSE06's band edges were sought on its k-mesh, at points where the ground state's bands lie at or near their edges, and where its own levels pointed to a narrower gap. So a place that symmetry doesn't fix is usually taken from those bands, and is only rough.", "The change that spin–orbit coupling makes to the gap is from HSE06 made self-consistent with it.", "In our tests on five halides of Tl or Pb, HSE06's gap with the coupling was 0.4 to 1.0 eV narrower than the measured one.", "Coordinates of k are in the reciprocal axes of the conventional cell."], "values": {"band_gap_eV": 5.85, "gap_type": "indirect", "valence_top_at": "near k = (0.24, 0.38, 1)", "conduction_bottom_at": "Γ", "least_direct_gap_eV": 6.01, "least_direct_gap_at": "zone-boundary point k = (0, 0, 1.5)", "band_gap_with_spin_orbit_eV": 5.81, "least_direct_gap_with_spin_orbit_eV": 5.93}, "structure": {"cell": {"a": 7.319, "c": 17.86}, "sites": [["K", "6c", 0, 0, 0.3752], ["Tl", "3a", 0, 0, 0], ["Ga", "9d", 0.5, 0, 0.5], ["F", "18h", 0.1282, 0.8718, 0.1488], ["F", "18h", 0.1374, 0.8626, 0.7335]], "relaxed_in": "r²SCAN", "starting_structure": "a calculated one from the Alexandria database"}, "ground_state": {"method": "r²SCAN", "program": "dft", "energy_above_hull_meV_per_atom": 30, "band_gap_eV": 5.02, "band_gap_with_spin_orbit_eV": 4.99, "magnetic_order": "none"}, "notes_on_the_results": {"on_the_method": {"known_error": "In our tests on ten ionic halides to which it gave 4 to 6 eV, HSE06 was 1.1 to 2.6 eV narrower than the measured band gap."}}, "run_times": {"this_property": ["HSE06 single point with band energies, 2 runs (18 atoms): 29 s (16 k-points, bands at 3 k-points) and 32 s (3×3×3 k-mesh, bands at 4 k-points) on 16 vCPUs (Intel Xeon).", "HSE06+SOC single point with band energies (18 atoms, 16 k-points, bands at 3 k-points): 3.5 min on 16 vCPUs (Intel Xeon).", "Together these used 72 vCPU-minutes."]}}